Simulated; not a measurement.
{"series": "Ions by the loss of nPr from SiMeₙ(nPr), in the gas", "what_changes": "the number of Me ligands, n", "about": "These values are gathered from the members' own records, and the series may have further members that aren't given here. A pair of members is compared in the methods that have both. The methods disagree on it if two put it in opposite orders, each by more than any stated margin, and it's otherwise too close to tell if one is within that margin. Signs are counted likewise. A percentage is null where the mean size is within the margin. Agreement between methods doesn't show that they're right.", "quantities": [{"quantity": "the threshold at 0 K of dissociative attachment, with the electron on what is lost, in eV", "methods_and_checks": ["A threshold is the least energy that an electron has to bring for the parts at rest, with no barrier or resonance calculated, and a negative one means that the step gives out energy. Single points in PySCF, in a triple-zeta basis with diffuse functions (quadruple zeta for CCSD(T)), on ωB97X-D3(BJ) structures, with a shared spin–orbit shift and, unless the value is vertical, zero-point energy. A member may never have been made. Each ion has the lowest form that any start reached. Other isomers weren't searched for, and may lie lower. Thresholds of attachment aren't checked against measurements."], "members": [{"member": "e⁻ + Si(nPr) → Si + nPr⁻", "ωB97M-V": 2.94, "PBE0-D3(BJ)": 2.99, "r²SCAN-D4": 2.86, "B2GP-PLYP-D3(BJ)": 2.91, "CCSD(T)": 2.83}, {"member": "e⁻ + SiMe2(nPr) → SiMe2 + nPr⁻", "ωB97M-V": 2.47, "PBE0-D3(BJ)": 2.83, "r²SCAN-D4": 2.82, "B2GP-PLYP-D3(BJ)": 2.67, "CCSD(T)": 2.53}, {"member": "e⁻ + SiMe3(nPr) → SiMe3 + nPr⁻", "ωB97M-V": 3.94, "PBE0-D3(BJ)": 3.79, "r²SCAN-D4": 3.65, "B2GP-PLYP-D3(BJ)": 3.85, "CCSD(T)": 3.84}], "agreement": {"margin": 0.05, "all methods": {"on_each_member's_sign": {"agree": 3, "disagree": 0}, "on_each_pair's_order": {"agree": 2, "disagree": 0, "too_close_to_tell": 1}}, "PBE0-D3(BJ) against ωB97M-V": {"on_each_member's_sign": {"agree": 3, "disagree": 0}, "on_each_pair's_order": {"agree": 3, "disagree": 0}, "mean_difference": 0.0867, "mean_absolute_difference_as_percent_of_the_mean_size": 6.0, "mean_absolute_difference_in_changes_between_members_as_percent_of_their_mean_size": 34.7}, "r²SCAN-D4 against ωB97M-V": {"on_each_member's_sign": {"agree": 3, "disagree": 0}, "on_each_pair's_order": {"agree": 2, "disagree": 0, "too_close_to_tell": 1}, "mean_difference": -0.00667, "mean_absolute_difference_as_percent_of_the_mean_size": 7.7, "mean_absolute_difference_in_changes_between_members_as_percent_of_their_mean_size": 43.5}, "B2GP-PLYP-D3(BJ) against ωB97M-V": {"on_each_member's_sign": {"agree": 3, "disagree": 0}, "on_each_pair's_order": {"agree": 3, "disagree": 0}, "mean_difference": 0.0267, "mean_absolute_difference_as_percent_of_the_mean_size": 3.4, "mean_absolute_difference_in_changes_between_members_as_percent_of_their_mean_size": 19.7}, "CCSD(T) against ωB97M-V": {"on_each_member's_sign": {"agree": 3, "disagree": 0}, "on_each_pair's_order": {"agree": 3, "disagree": 0}, "mean_difference": -0.05, "mean_absolute_difference_as_percent_of_the_mean_size": 2.9, "mean_absolute_difference_in_changes_between_members_as_percent_of_their_mean_size": 11.6}}}, {"quantity": "the threshold at 0 K of dissociative ionisation, in eV", "methods_and_checks": ["A threshold is the least energy that an electron has to bring for the parts at rest, with no barrier or resonance calculated, and a negative one means that the step gives out energy. Single points in PySCF, in a triple-zeta basis with diffuse functions (quadruple zeta for CCSD(T)), on ωB97X-D3(BJ) structures, with a shared spin–orbit shift and, unless the value is vertical, zero-point energy. A member may never have been made. Each ion has the lowest form that any start reached. Other isomers weren't searched for, and may lie lower. The check that follows covers only the members that are marked as within it. On 16 measured thresholds of dissociative ionisation (of halomethanes, three hydrides and three carbonyls), ωB97M-V is off by a mean of 0.25 eV (2.1%), which passes the limit of 3% that was set beforehand, as do its trends."], "members": [{"member": "e⁻ + Si(nPr) → Si⁺ + nPr + 2 e⁻", "ωB97M-V": 10.76, "PBE0-D3(BJ)": 11.0, "r²SCAN-D4": 10.95, "B2GP-PLYP-D3(BJ)": 10.77, "CCSD(T)": 10.92}, {"member": "e⁻ + SiMe2(nPr) → SiMe2⁺ + nPr + 2 e⁻", "ωB97M-V": 10.14, "PBE0-D3(BJ)": 10.21, "r²SCAN-D4": 10.09, "B2GP-PLYP-D3(BJ)": 10.17, "CCSD(T)": 10.36}, {"member": "e⁻ + SiMe3(nPr) → SiMe3⁺ + nPr + 2 e⁻", "ωB97M-V": 9.91, "PBE0-D3(BJ)": 9.85, "r²SCAN-D4": 9.73, "B2GP-PLYP-D3(BJ)": 9.88, "CCSD(T)": 10.07}], "agreement": {"margin": 0.05, "all methods": {"on_each_member's_sign": {"agree": 3, "disagree": 0}, "on_each_pair's_order": {"agree": 3, "disagree": 0}}, "PBE0-D3(BJ) against ωB97M-V": {"on_each_member's_sign": {"agree": 3, "disagree": 0}, "on_each_pair's_order": {"agree": 3, "disagree": 0}, "mean_difference": 0.0833, "mean_absolute_difference_as_percent_of_the_mean_size": 1.2, "mean_absolute_difference_in_changes_between_members_as_percent_of_their_mean_size": 35.3}, "r²SCAN-D4 against ωB97M-V": {"on_each_member's_sign": {"agree": 3, "disagree": 0}, "on_each_pair's_order": {"agree": 3, "disagree": 0}, "mean_difference": -0.0133, "mean_absolute_difference_as_percent_of_the_mean_size": 1.4, "mean_absolute_difference_in_changes_between_members_as_percent_of_their_mean_size": 43.5}, "B2GP-PLYP-D3(BJ) against ωB97M-V": {"on_each_member's_sign": {"agree": 3, "disagree": 0}, "on_each_pair's_order": {"agree": 3, "disagree": 0}, "mean_difference": 0.00333, "mean_absolute_difference_as_percent_of_the_mean_size": 0.2, "mean_absolute_difference_in_changes_between_members_as_percent_of_their_mean_size": 7.1}, "CCSD(T) against ωB97M-V": {"on_each_member's_sign": {"agree": 3, "disagree": 0}, "on_each_pair's_order": {"agree": 3, "disagree": 0}, "mean_difference": 0.18, "mean_absolute_difference_as_percent_of_the_mean_size": 1.8, "mean_absolute_difference_in_changes_between_members_as_percent_of_their_mean_size": 7.1}}}, {"quantity": "the threshold at 0 K of dissociative attachment, with the electron on what remains, in eV", "methods_and_checks": ["A threshold is the least energy that an electron has to bring for the parts at rest, with no barrier or resonance calculated, and a negative one means that the step gives out energy. Single points in PySCF, in a triple-zeta basis with diffuse functions (quadruple zeta for CCSD(T)), on ωB97X-D3(BJ) structures, with a shared spin–orbit shift and, unless the value is vertical, zero-point energy. A member may never have been made. Each ion has the lowest form that any start reached. Other isomers weren't searched for, and may lie lower. Thresholds of attachment aren't checked against measurements."], "members": [{"member": "e⁻ + Si(nPr) → Si⁻ + nPr", "ωB97M-V": 1.58, "PBE0-D3(BJ)": 1.36, "r²SCAN-D4": 1.13, "B2GP-PLYP-D3(BJ)": 1.52, "CCSD(T)": 1.41}, {"member": "e⁻ + SiMe2(nPr) → SiMe2⁻ + nPr", "ωB97M-V": 2.07, "PBE0-D3(BJ)": 2.09, "r²SCAN-D4": 1.95, "B2GP-PLYP-D3(BJ)": 2.12, "CCSD(T)": 2.06}, {"member": "e⁻ + SiMe3(nPr) → SiMe3⁻ + nPr", "ωB97M-V": 2.94, "PBE0-D3(BJ)": 2.89, "r²SCAN-D4": 2.76, "B2GP-PLYP-D3(BJ)": 2.94, "CCSD(T)": 2.9}], "agreement": {"margin": 0.05, "all methods": {"on_each_member's_sign": {"agree": 3, "disagree": 0}, "on_each_pair's_order": {"agree": 3, "disagree": 0}}, "PBE0-D3(BJ) against ωB97M-V": {"on_each_member's_sign": {"agree": 3, "disagree": 0}, "on_each_pair's_order": {"agree": 3, "disagree": 0}, "mean_difference": -0.0833, "mean_absolute_difference_as_percent_of_the_mean_size": 4.4, "mean_absolute_difference_in_changes_between_members_as_percent_of_their_mean_size": 17.6}, "r²SCAN-D4 against ωB97M-V": {"on_each_member's_sign": {"agree": 3, "disagree": 0}, "on_each_pair's_order": {"agree": 3, "disagree": 0}, "mean_difference": -0.25, "mean_absolute_difference_as_percent_of_the_mean_size": 11.4, "mean_absolute_difference_in_changes_between_members_as_percent_of_their_mean_size": 24.3}, "B2GP-PLYP-D3(BJ) against ωB97M-V": {"on_each_member's_sign": {"agree": 3, "disagree": 0}, "on_each_pair's_order": {"agree": 3, "disagree": 0}, "mean_difference": -0.00333, "mean_absolute_difference_as_percent_of_the_mean_size": 1.7, "mean_absolute_difference_in_changes_between_members_as_percent_of_their_mean_size": 8.1}, "CCSD(T) against ωB97M-V": {"on_each_member's_sign": {"agree": 3, "disagree": 0}, "on_each_pair's_order": {"agree": 3, "disagree": 0}, "mean_difference": -0.0733, "mean_absolute_difference_as_percent_of_the_mean_size": 3.3, "mean_absolute_difference_in_changes_between_members_as_percent_of_their_mean_size": 11.8}}}]}